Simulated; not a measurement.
{"subject": "MgZnO₂ with Si on 3.12% of the Zn sites (6.6×10²⁰ cm⁻³)", "series": ["Dopants on 3.12% of the Zn sites of MgZnO₂ (6.6×10²⁰ cm⁻³)", "Si on Zn in MgZnO₂"], "host": {"name": "MgZnO₂", "space_group": "Pmc2_1", "conventional_vectors_ang": {"a": [-3.265, 0.0, 0.0], "b": [0.0, 5.614, 0.0], "c": [0.0, 0.0, -5.153]}, "about": "Its lattice was relaxed beforehand in our DFT code, with r²SCAN. It's an ordered model of an alloy whose real crystals are usually disordered.", "conduction_edge_at": "Γ", "valence_edge_at": "Γ"}, "cell": {"about": "One neutral dopant in a periodic cell with the undoped lattice, so the dopants form an ordered array, all of them substitutional, with no pairs, clusters or compensating defects. It doesn't show whether so much can be dissolved, or how much of it would be active in a real sample. In particular, one neutral dopant can't form a negative DX centre by taking another's electron.", "formula": "Mg32Zn31O64Si", "nearest_dopants_apart_ang": 12.2, "vectors_ang": [[6.529, 0.0, 10.305], [6.529, 0.0, -10.305], [6.529, 11.228, 0.0]]}, "structure": {"method": "r²SCAN in VASP 6.6.1 (our patched build), on a k-mesh of 3×3×3, through Γ, with our own optimiser. PBEsol first relaxed 6 starts with no symmetry in a cell of 64 atoms: the dopant on its site, with its neighbours moved out or in, with a bond broken in either of two ways, and shaken. r²SCAN then relaxed the lowest few there, each with the symmetry that it nearly had, and the best once more with no symmetry and a bond stretched. That search was repeated in a cell of 32 atoms, where free electrons cost more, and its best form, if new, was tried too. The lowest, and up to five others that might be lower at this concentration, were then relaxed in this cell. A form with less symmetry is taken only if it's lower by about 0.03 eV. In r²SCAN, a dopant whose valence differs from the replaced atom's began with a moment, and unless one is given lost it, or was lower without it. A hybrid's own relaxation, which wasn't run, might trap a carrier that this leaves free.", "known_error": "The search can miss a lower form for a dopant with two or more spare electrons. ", "site": "Zn site, beside 4 O", "point_group": "m", "keeps_the_site's_symmetry": true, "dopant's_move_ang": 0.03, "bonds_ang": ["O 1.663", "O 1.664", "O 1.664", "O 1.669"], "the_replaced_atom's_bonds_ang": ["O 1.972", "O 1.983", "O 1.983", "O 1.991"], "atoms_near_the_dopant_ang": ["Si 0.000 0.000 0.000", "O 0.000 1.593 0.477", "O -1.354 -0.798 0.546", "O 1.354 -0.798 0.546", "O 0.000 -0.032 -1.668", "Mg -1.649 -0.907 -2.561", "Mg 1.649 -0.907 -2.561", "O 0.000 0.013 3.185", "Mg -1.623 -0.877 2.622", "Mg 1.623 -0.877 2.622", "Mg -1.649 2.797 0.018", "Mg 1.649 2.797 0.018", "Zn 0.000 1.978 -2.582", "Mg -1.619 -2.824 0.013", "Mg 1.619 -2.824 0.013", "Zn 0.000 1.889 2.716", "Zn 3.348 0.077 -0.024", "Zn -3.348 0.077 -0.024", "O -1.627 -2.749 -1.940", "O 1.627 -2.749 -1.940", "O 0.000 -3.701 0.608", "O -1.629 2.836 -1.940", "O 1.629 2.836 -1.940", "O 3.254 0.013 -1.977", "O -3.254 0.013 -1.977", "O 3.265 1.906 0.606", "O -3.265 1.906 0.606"]}, "lattice_strain": {"method": "r²SCAN in VASP 6.6.1 (our patched build): the doped cell's stress, less the undoped cell's and corrected for the plane waves' cutoff and the forces left on its atoms, over the host's stiffness. This is the strain that would free the cell, to first order, averaged over the dopant's orientations. It includes the free carriers' own effect. The bands below are at the undoped lattice, and the gap's further change is the undoped host's under this strain, in r²SCAN.", "known_error": "Against measured lattices, for 17 dopants in Si, Ge, diamond, GaAs, GaSb and two oxides, the median error in the strain over the dopants' density was 0.25 Å³, or 9%, with every sign right, which passed our check. In those oxides, Nb's in SrTiO₃ was 1% too large, and Sn's in In₂O₃ 37% too small. It has no layered host.", "mean_linear_strain_percent": 0.129, "by_axis_percent": {"along a": 0.162, "along b": 0.044, "along c": 0.182}, "linear_strain_over_the_dopants'_density_ang3": 1.95, "gap's_further_change_eV": -0.012}, "bands": {"method": "Each method is a self-consistent run in VASP 6.6.1 (our patched build) on the structure above, with a Gaussian smearing of 0.08 eV and no spin–orbit coupling. Our own script unfolds its orbitals by projecting them on the host's Bloch states. A doped cell's band edge is where most of the weight of the host's edge state has gone, so the dopant's own states may lie in the gap beyond it. Where the dopant splits degenerate states, an edge or valley is the mean of those that fold onto one k-point of the cell. Changes are from the same cell with no dopant, and an edge's own shift is against the mean potential at the cores of the host's atoms beyond the dopant's neighbours. A share on an atom is that of the weight within all the atoms' spheres. Carriers count as free where over half of their orbital (or 35%, if that gives a whole number of them) lies on the host's few states nearest the edge, or nearly all on its nearest dozen, and the edge itself holds some. Two filled orbitals that share one such state evenly count as one. The plane waves reach 430 eV, with the PAW files Mg_GW, O_GW, Si_GW and Zn_GW. The undoped host's Fermi surface for that many carriers comes from fine k-meshes of its primitive cell, in the same method, at 0 K, and gives the rigid bands' values. The unfolded band's shift and slope at one pair of k-points then give the values with the dopant, and those with the same carriers in a uniform background in its place. Those points lie away from the array's Bragg planes, on HSE06's surface for the nearest of 0.5, 1, 2 or 3 carriers in the cell. An ordered array also slows an orbital just by mixing in the host's states that it folds nearby, as a random alloy wouldn't. So the slope is divided by that which the same mixture of up to 14 of the nearest would have in the rigid bands. The Fermi level and the edges keep the array's repulsion between those states, except among nearly level ones, whose mean is taken. The optical mass is ne²/ε₀ωp², with ωp unscreened, so a measured plasma edge lies lower by about √ε∞. It has no enhancement by phonons. None of these functionals has the carriers' dynamical screening, which narrows a real doped crystal's gap, and only the hybrid has part of their exchange. The absorption edge is the lowest vertical transition that the carriers don't block, whether or not it's allowed, with no excitons or band tails. The band that holds no carriers is taken to shift as its edge does. The array folds host states near the conduction edge onto each other, and the dopant's self-consistent potential mixes them. The scattering potential is the root-mean-square matrix element between those that first become nearly level, about 0.78 eV from the edge and 0.56 Å⁻¹ apart, times the cell's volume. Where a second band is nearly level at the same wavevector, the mean includes the element with it too, which may be zero by symmetry. In the Born approximation the rate of scattering between them goes as its square. It isn't a mobility, and says nothing of scattering between other states. It's left out where the dopant mixes them strongly with further levels.", "known_error": "The masses missed our check against measured plasma energies: for 10 pairs of host and dopant, HSE06's median error was 32%, and the meta-GGAs' 19 to 34%. In HSE06, Mo in In₂O₃ got no mass, and counts as a miss. P in Ge was within 1%, Sn in In₂O₃ about 10% too light, C in GaAs 45% too heavy, and Nb in SrTiO₃ 65% too light. Two labs' masses for Al in ZnO themselves differ by a factor of 1.8. The rise of the absorption edge, or of the Fermi level over the valence edge, missed our check: for 10 donors in oxides and GaN, HSE06's was always above the measured one, by a median of 0.24 eV, or 82%, and the meta-GGAs' by 0.23 to 0.29 eV. It had the right order in 39 of the 41 pairs of one lab's samples that differ by over 0.05 eV. The gap's narrowing by carriers missed our check: for Si in β-Ga₂O₃ and Zn in GaAs, HSE06 gave only about 12% of that inferred from measurements, and the meta-GGAs about 5%. In our tests on F in ZnO and Al in Si, a cutoff of 620 eV with finer grids moved the meta-GGAs' change of gap, Fermi level and mass by at most 1%. For Al in 54 atoms of Si, a finer k-mesh moved HSE06's by 3%, 1% and under 1%. The array's shape matters. For 147 dopants in two shapes of cell, scaled to one concentration, r²SCAN's change of gap differed by a median of 0.012 eV (28% of it), and for one in ten by over 0.04 eV, or more than its own size. Between two shapes of cell, for 120 donors and acceptors in r²SCAN, the dopant's effect on the Fermi level differed by a median of 0.006 eV (2% of its depth), and for one in ten by over 0.04 eV (9%). Its effect on the mass differed by under 4% of the mass for nine in ten.", "r²SCAN, a meta-GGA": {"k_mesh": "3×3×3, through Γ", "spin": "It was run without spin.", "outcome": "Each dopant gives 2 free electrons to the host's conduction band, or 1.3×10²¹ cm⁻³.", "undoped_gap_eV": 2.659, "gap_change_eV": -0.101, "conduction_edge": {"shift_eV": -0.088, "weight_kept_percent": 98, "on_the_dopant_percent": 0.7}, "valence_edge": {"shift_eV": 0.013, "weight_kept_percent": 89, "on_the_dopant_percent": 0.0, "split_between": [{"shift_eV": -0.144, "weight_percent": 8}, {"shift_eV": -0.072, "weight_percent": 26}, {"shift_eV": 0.074, "weight_percent": 56}]}, "free_electrons": {"with_the_dopant": {"fermi_level_above_the_conduction_edge_eV": 1.1, "fermi_level_above_the_valence_edge_eV": 3.657, "absorption_edge's_rise_eV": 1.009, "optical_mass_in_electron_masses": 0.507, "unscreened_plasma_energy_eV": 1.9}, "undoped_in_a_uniform_background": {"gap_change_eV": -0.03, "fermi_level_above_the_conduction_edge_eV": 1.101, "absorption_edge's_rise_eV": 1.082, "optical_mass_in_electron_masses": 0.504, "unscreened_plasma_energy_eV": 1.9}, "undoped_with_rigid_bands": {"fermi_level_above_the_conduction_edge_eV": 1.096, "absorption_edge's_rise_eV": 1.106, "optical_mass_in_electron_masses": 0.505, "optical_mass_by_axis": {"along a": 0.496, "along b": 0.516, "along c": 0.505}, "unscreened_plasma_energy_eV": 1.9, "states_at_the_fermi_level_per_eV_cm3": 2.3e+21}, "rigid_bands'_change_with_spin_orbit_coupling": {"fermi_level's_depth_eV": 0.0, "optical_mass_percent": 0}}, "band_at_the_fermi_surface": {"slope_over_the_undoped_band's": 1.0, "with_only_the_seven_nearest_put_down_to_the_array": 1.0, "with_the_array's_own_slowing": 0.96, "weight_kept_percent": 95, "on_the_dopant_percent": 0.5, "on_the_replaced_atom_when_undoped_percent": 1.0}, "scattering_potential_for_electrons_eV_ang3": 110.0}, "TASK, a meta-GGA made for band gaps": {"k_mesh": "3×3×3, through Γ", "spin": "It was run without spin.", "outcome": "Each dopant gives 2 free electrons to the host's conduction band, or 1.3×10²¹ cm⁻³.", "undoped_gap_eV": 3.782, "gap_change_eV": -0.165, "conduction_edge": {"shift_eV": -0.145, "weight_kept_percent": 98, "on_the_dopant_percent": 0.7}, "valence_edge": {"shift_eV": 0.02, "weight_kept_percent": 89, "on_the_dopant_percent": 0.0, "split_between": [{"shift_eV": -0.138, "weight_percent": 7}, {"shift_eV": -0.06, "weight_percent": 27}, {"shift_eV": 0.079, "weight_percent": 55}]}, "free_electrons": {"with_the_dopant": {"fermi_level_above_the_conduction_edge_eV": 1.036, "fermi_level_above_the_valence_edge_eV": 4.652, "absorption_edge's_rise_eV": 0.879, "optical_mass_in_electron_masses": 0.513, "unscreened_plasma_energy_eV": 1.89}, "undoped_in_a_uniform_background": {"gap_change_eV": -0.094, "fermi_level_above_the_conduction_edge_eV": 1.033, "absorption_edge's_rise_eV": 0.947, "optical_mass_in_electron_masses": 0.51, "unscreened_plasma_energy_eV": 1.89}, "undoped_with_rigid_bands": {"fermi_level_above_the_conduction_edge_eV": 1.021, "absorption_edge's_rise_eV": 1.029, "optical_mass_in_electron_masses": 0.515, "optical_mass_by_axis": {"along a": 0.502, "along b": 0.531, "along c": 0.513}, "unscreened_plasma_energy_eV": 1.88, "states_at_the_fermi_level_per_eV_cm3": 2.3e+21}}, "band_at_the_fermi_surface": {"slope_over_the_undoped_band's": 1.0, "with_only_the_seven_nearest_put_down_to_the_array": 1.0, "with_the_array's_own_slowing": 0.95, "weight_kept_percent": 94, "on_the_dopant_percent": 0.4, "on_the_replaced_atom_when_undoped_percent": 1.1}, "scattering_potential_for_electrons_eV_ang3": 130.0}, "LAK, a meta-GGA made for gaps and bonding": {"k_mesh": "3×3×3, through Γ", "spin": "It was run without spin.", "outcome": "Each dopant gives 2 free electrons to the host's conduction band, or 1.3×10²¹ cm⁻³.", "undoped_gap_eV": 2.854, "gap_change_eV": -0.092, "conduction_edge": {"shift_eV": -0.078, "weight_kept_percent": 98, "on_the_dopant_percent": 0.8}, "valence_edge": {"shift_eV": 0.014, "weight_kept_percent": 89, "on_the_dopant_percent": 0.0, "split_between": [{"shift_eV": -0.137, "weight_percent": 8}, {"shift_eV": -0.068, "weight_percent": 26}, {"shift_eV": 0.076, "weight_percent": 55}]}, "free_electrons": {"with_the_dopant": {"fermi_level_above_the_conduction_edge_eV": 1.086, "fermi_level_above_the_valence_edge_eV": 3.848, "absorption_edge's_rise_eV": 1.002, "optical_mass_in_electron_masses": 0.507, "unscreened_plasma_energy_eV": 1.9}, "undoped_in_a_uniform_background": {"gap_change_eV": -0.011, "fermi_level_above_the_conduction_edge_eV": 1.087, "absorption_edge's_rise_eV": 1.084, "optical_mass_in_electron_masses": 0.504, "unscreened_plasma_energy_eV": 1.9}, "undoped_with_rigid_bands": {"fermi_level_above_the_conduction_edge_eV": 1.084, "absorption_edge's_rise_eV": 1.092, "optical_mass_in_electron_masses": 0.505, "optical_mass_by_axis": {"along a": 0.496, "along b": 0.513, "along c": 0.505}, "unscreened_plasma_energy_eV": 1.9, "states_at_the_fermi_level_per_eV_cm3": 2.3e+21}}, "band_at_the_fermi_surface": {"slope_over_the_undoped_band's": 1.0, "with_only_the_seven_nearest_put_down_to_the_array": 0.99, "with_the_array's_own_slowing": 0.95, "weight_kept_percent": 95, "on_the_dopant_percent": 0.5, "on_the_replaced_atom_when_undoped_percent": 1.0}, "scattering_potential_for_electrons_eV_ang3": 110.0}, "no_result": {"HSE06": "It wasn't run in this cell."}, "agreement": "The methods agree on the number of free carriers. At the undoped lattice the gap narrows in r²SCAN, TASK and LAK. Against the rigid bands', the optical mass changes by no more than 8% in r²SCAN, TASK and LAK."}, "run_times": ["PBEsol relaxation of a doped cell in VASP, 12 runs (32 to 64 atoms): 97 to 1,028 s each on 8 vCPUs (AMD EPYC, Intel Xeon).", "r²SCAN relaxation of a doped cell in VASP, 7 runs (32 to 128 atoms): 845 to 5,608 s each on 32 vCPUs (AMD EPYC, Intel Xeon).", "r²SCAN relaxation of a doped cell in VASP, 2 runs (32 atoms): 1,534 to 1,817 s each on 16 vCPUs (AMD EPYC, Intel Xeon).", "r²SCAN bands of the doped cell in VASP (128 atoms): 1,391 s on 32 vCPUs (AMD EPYC).", "r²SCAN bands of the undoped cell in VASP (128 atoms): 1,455 s on 32 vCPUs (AMD EPYC).", "r²SCAN bands of the undoped cell with carriers in a uniform background in VASP (128 atoms): 1,811 s on 32 vCPUs (Intel Xeon).", "TASK bands of the doped cell in VASP (128 atoms): 1,686 s on 32 vCPUs (AMD EPYC).", "TASK bands of the undoped cell in VASP (128 atoms): 2,196 s on 32 vCPUs (AMD EPYC).", "TASK bands of the undoped cell with carriers in a uniform background in VASP (128 atoms): 2,818 s on 32 vCPUs (Intel Xeon).", "LAK bands of the doped cell in VASP (128 atoms): 1,574 s on 32 vCPUs (AMD EPYC).", "LAK bands of the undoped cell in VASP (128 atoms): 1,495 s on 32 vCPUs (AMD EPYC).", "LAK bands of the undoped cell with carriers in a uniform background in VASP (128 atoms): 2,332 s on 32 vCPUs (AMD EPYC).", "r²SCAN stress of the doped cell in VASP (128 atoms): 2,416 s on 32 vCPUs (Intel Xeon).", "r²SCAN stress of the undoped cell in VASP (128 atoms): 3,729 s on 32 vCPUs (AMD EPYC)."]}